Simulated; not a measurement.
{"property": "binding of a point defect to a dislocation", "host": "ZnTe", "host_structure": "zinc-blende", "dislocation": "perfect screw dislocation", "burgers_vector": "1/2⟨110⟩, 4.32 Å long", "line": "⟨110⟩", "form": "another bonding, which relaxed from the start 'glide set, reconstructed with a double period'", "defect": "Hg in place of Zn", "series": ["Substitutes for Zn, and its vacancy, at the perfect screw dislocation (glide set) in ZnTe, by defect", "Hg in place of Zn at the dislocations of ZnTe, by dislocation"], "definition": "The defect's energy in the perfect crystal less that at its best place found at the core, each over the same cell without it, so that a positive value means attraction. The defect is defined by the atoms added and removed, and may take any shape. The main value has the Fermi level at the middle of each method's own gap, and on each side the charge that HSE06 makes stable there, among those found. The cores' own bands keep their filling.", "cell": "A periodic cell of 576 atoms, 17.3 Å long along the line, has two straight dislocations of opposite sign. Each lies 21 Å from the nearest other, and the cell was strained to cancel its mean stress, except along the line. They were begun undissociated, and the cell is too small for widely split partials. One dislocation takes the defect.", "method": "Plane-wave PAW DFT in our DFT code, at 0 K, with no vibrations or spin–orbit coupling. Every run has a cutoff of 330 eV (the middle of its fade, and below the program's default for many elements), with our DFT code's larger frozen core for Te, and Gaussian smearing of 0.01 eV. r²SCAN relaxed the structures, at its own lattice. The values in HSE06 and a dielectric-dependent r²SCAN hybrid (12.7% exact exchange, which is 1/ε∞ in r²SCAN) are single points on those. Each supercell's energy follows our DFT code's search for lower electronic states, magnetic ones included. The reference is a perfect supercell of 576 atoms with the same length along the line. Forces are under 0.02 eV/Å, at the k-point (¼, ¼, ¼). Charged cells have Kumagai and Oba's correction, with r²SCAN's static permittivity (a mean of 10.5), and the two cells are aligned by the potential at the atoms farthest from the cores. A charge counts only where our own test finds its carriers bound to the defect, and not spread through the cell or along a core. A carrier that only a hybrid's own relaxation would trap is missed.", "search": "At the core the learned potential PET-MAD made 56 relaxations, from unlike sites and from random leaps. At each charge of the main search another learned potential relaxed 36 starts. DFT relaxed 24 structures: the lowest of those and some sites picked for their strain or bonding, and at other charges its own lowest and some with a bond opened. The perfect crystal was searched likewise, with 8 in DFT.", "known_errors": "This kind of calculation missed its small check against measurements. In Si, r²SCAN binds neutral O 44% and neutral B 90% more strongly than measured, and neutral Au 53% more weakly, though measurements average over sites. A weaker check of sites, mostly against images of nitride alloys, passed with 9 of 10: in eight cases in GaN, AlN and diamond (four from one experiment) r²SCAN puts the solute on the observed side of the core, as its size alone would, and in GaN it picks the dislocation that gathers more Al, but not the one that gathers more Mg. Binding energies in other hosts, and the charge levels, are unchecked. In 15 repeats, a cell with 1.8 times the atoms changed r²SCAN's binding by 0.025 eV (3%) on average, and by up to 0.08 eV (20%) for a charged dopant in GaAs. In 5, a longer line changed it by 0.016 eV (1%) on average. In 29 random cases, two searches from different seeds, one twice as wide and neither with exchanges of atoms, gave main values within 0.05 eV in 25. For a vacancy and an interstitial in SiC they differed by 0.6 and 0.7 eV (19 and 66%). In 6 cases the energy at some charge differed by over 0.1 eV, so the other charges and the levels are less sure. On 67 bindings in 14 semiconductors, r²SCAN in VASP differed by 0.024 eV (2%) on average, and at most by 0.18 eV (43%), for Cu in InP. That leaves out five in which VASP ended in another spin state, and those in which it gave no value. In 58 tests of r²SCAN, PBEsol and RPBE on small cells, these settings gave forces within 0.5% of those at 600 eV with the default cores.", "charge": {"at_the_core": 0, "in_the_perfect_crystal": 0}, "binding_energy_eV": {"r²SCAN": 0.22, "HSE06": 0.18, "dielectric-dependent r²SCAN hybrid": 0.2}, "agreement": "All find attraction. They span 0.04 eV, or 20% of their mean size.", "by_charge": {"+2": {"r²SCAN at the core": "leaves holes in a band", "r²SCAN in the perfect crystal": "leaves holes in a band"}, "+1": {"r²SCAN at the core": "leaves holes in a band", "r²SCAN in the perfect crystal": "leaves holes in a band"}, "0": {"r²SCAN at the core": "4 Te at 2.77–3.06 Å, 0.0 μB", "r²SCAN in the perfect crystal": "4 Te at 2.80 Å, 0.0 μB", "binding_eV": {"r²SCAN": 0.22, "HSE06": 0.18}}, "−1": {"r²SCAN at the core": "1 Zn + 2 Te at 2.53–3.05 Å, 1.0 μB", "r²SCAN in the perfect crystal": "leaves electrons in a band"}, "−2": {"r²SCAN at the core": "1 Zn + 1 Te at 2.47–2.81 Å, 0.0 μB", "r²SCAN in the perfect crystal": "3 Zn + 6 Te at 2.83–3.53 Å, 0.0 μB, and metastable, as freeing carriers to a band gains 0.64 eV"}}, "charge_levels": {"about": "Transitions between the charges that count, in eV above the perfect crystal's valence edge, so with no shallow, hydrogen-like ones. HSE06 has only the charges that r²SCAN makes stable, or nearly so, in or near its gap, at the core or in the crystal. The core's are given only within the window in which the clean core stays neutral, as judged by the clean array's bands and by opening or forming a bond to trap two carriers, with like trials of one. Here it's narrowed by a deeper trap, which separate runs found by relaxing a guest's charged form without the guest.", "r²SCAN": {"crystal's_gap": 1.8, "in_the_perfect_crystal": "none found", "window": [0.12, 1.45], "at_the_core": {"0/−1": 1.31}, "binding_eV_with_the_Fermi_level_at_the_window's_ends": [0.22, 0.36]}, "HSE06": {"crystal's_gap": 2.24, "in_the_perfect_crystal": "none found", "window": [0.3, 1.84], "at_the_core": {"0/−2": 1.74}, "binding_eV_with_the_Fermi_level_at_the_window's_ends": [0.18, 0.39]}}, "by_place": {"about": "r²SCAN's binding at each unlike place that it relaxed, with the charge 0 there and in the perfect crystal.", "columns": ["x from the core's middle (Å)", "y", "the clean site's volume (% over the crystal's)", "nearest atoms", "binding (eV)"], "rows": [[2.8, 0.0, 0.4, "4 Te at 2.77–3.06 Å", 0.22], [-1.2, 0.4, 12.7, "3 Te at 2.67–2.80 Å", 0.18], [-0.6, -0.4, 12.7, "3 Te + 1 Zn at 2.71–3.32 Å", 0.15], [3.1, 0.0, 0.4, "4 Te at 2.74–2.95 Å", 0.15], [-2.3, 3.8, -1.7, "4 Te at 2.79–2.86 Å", 0.02], [10.6, -10.4, 0.2, "4 Te at 2.80–2.81 Å", 0.01, "between the dislocations"]]}, "structures_in_r²SCAN": {"about": "Of the main states. Atoms are given in Å from the guest, with z along the line, and at the core y normal to {111}. The crystal's nearest neighbours are 2.65 Å apart. A Löwdin charge depends on its basis, and suits only a comparison of the two places.", "clean_core": {"period_ang": 4.32, "in_8.65_ang_of_line": {"rings_of_3_4_5_or_7_atoms": {}, "atoms_without_their_four_usual_neighbours": {"Te bonded to 3 Zn": 2, "Zn bonded to 3 Te": 2}}, "shortest_and_longest_bonds_ang": {"Zn–Te": [2.5, 2.8]}, "least_and_greatest_bond_angle_deg": [86, 134]}, "at_the_core": {"ang_from_the_core's_middle": 2.8, "clean_site's_Voronoi_volume_percent_over_the_crystal's": 0.4, "clean_site's_neighbours": {"Te": 4}, "electron's_potential_energy_at_the_clean_site_over_the_far_atoms'_eV": 0.14, "nearest_atoms": "4 Te at 2.77–3.06 Å", "ang_off_its_site": 0.2, "host_atoms_that_moved_over_0.3_bonds": 0, "Lowdin_charge_e": 0.97, "moment_added_to_the_cell_muB": 0.0, "atoms": ["Hg 0.00 0.00 0.00", "Te -2.16 -0.81 -1.53", "Te 1.63 -0.87 2.07", "Te 0.03 2.81 0.79", "Te 1.58 -0.90 -2.46", "Te -2.00 -0.77 2.99", "Zn -4.02 0.42 -0.39", "Zn -1.19 3.67 -1.33", "Zn 1.60 -3.47 1.55", "Zn -2.17 -3.39 -1.10", "Zn 0.15 0.05 4.26", "Zn 2.54 3.62 0.50", "Te 0.04 2.64 -3.59", "Zn 0.18 0.00 -4.48", "Te -0.91 -4.29 1.11", "Zn 4.05 0.11 2.06", "Zn 3.99 0.08 -2.29"]}, "in_the_perfect_crystal": {"nearest_atoms": "4 Te at 2.80 Å", "ang_off_its_site": 0.0, "host_atoms_that_moved_over_0.3_bonds": 0, "Lowdin_charge_e": 1.01, "moment_added_to_the_cell_muB": 0.0, "relaxation_volume_from_the_cell's_pressure_ang3": 12.2, "atoms": ["Hg 0.00 0.00 0.00", "Te 1.32 -0.94 2.28", "Te 1.32 -0.94 -2.29", "Te 0.00 2.80 0.00", "Te -2.64 -0.94 0.00", "Zn 0.00 0.00 4.36", "Zn 0.00 0.00 -4.36", "Zn 2.52 3.56 0.00", "Zn -1.26 3.57 2.19", "Zn -1.26 3.57 -2.19", "Zn -3.78 0.00 2.18", "Zn -3.78 0.00 -2.18", "Zn 3.79 0.00 -2.18", "Zn 3.79 0.00 2.18", "Zn -2.52 -3.57 0.00", "Zn 1.26 -3.57 -2.18", "Zn 1.26 -3.57 2.18"]}}, "run_times": ["r²SCAN relaxation of the host alone in the dipole's cell, with a search for lower electronic states, in our DFT code (576 atoms): 56 s on one H100.", "a search of a defect's sites and shapes, with the learned potential PET-MAD, 2 runs (576 atoms): 201 to 242 s each on 16 vCPUs (AMD EPYC 9755).", "r²SCAN relaxation of the defect in the dipole's cell, with a search for lower electronic states, in our DFT code, 24 runs (576 atoms): 56 to 218 s each on one H100.", "relaxations with a learned potential, and not DFT, 10 runs (576 atoms): 2 to 11 s each on one shared H100.", "r²SCAN relaxation of the host after the guest has left, in the dipole's cell, with a search for lower electronic states, in our DFT code, 5 runs (576 atoms): 64 to 100 s each on one H100.", "HSE06 single point of the defect in the dipole's cell, with a search for lower electronic states, in our DFT code, 4 runs (576 atoms): 140 to 150 s each on one H100.", "HSE06 single point of the host alone in the dipole's cell, with a search for lower electronic states, in our DFT code (576 atoms): 124 s on one H100.", "r²SCAN relaxation of carriers that the clean core traps, in the dipole's cell, with a search for lower electronic states, in our DFT code, 8 runs (576 atoms): 65 to 171 s each on one H100.", "HSE06 single point of carriers that the clean core traps, in the dipole's cell, with a search for lower electronic states, in our DFT code (576 atoms): 128 s on one H100.", "dielectric-dependent r²SCAN hybrid single point of the defect in the dipole's cell, with a search for lower electronic states, in our DFT code (576 atoms): 198 s on one H100.", "dielectric-dependent r²SCAN hybrid single point of the host alone in the dipole's cell, with a search for lower electronic states, in our DFT code (576 atoms): 191 s on one H100.", "r²SCAN relaxation of the host alone in the perfect supercell, with a search for lower electronic states, in our DFT code (576 atoms): 49 s on one H100.", "r²SCAN relaxation of the defect in the perfect supercell, with a search for lower electronic states, in our DFT code, 8 runs (576 atoms): 54 to 127 s each on one H100.", "HSE06 single point of the defect in the perfect supercell, with a search for lower electronic states, in our DFT code, 2 runs (576 atoms): 142 to 152 s each on one H100.", "HSE06 single point of the host alone in the perfect supercell, with a search for lower electronic states, in our DFT code (576 atoms): 127 s on one H100.", "dielectric-dependent r²SCAN hybrid single point of the defect in the perfect supercell, with a search for lower electronic states, in our DFT code (576 atoms): 185 s on one H100.", "dielectric-dependent r²SCAN hybrid single point of the host alone in the perfect supercell, with a search for lower electronic states, in our DFT code (576 atoms): 191 s on one H100."]}